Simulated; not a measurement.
{"material": "amorphous Mg₀.₈Ba₀.₂O₁ on monolayer WS₂", "family": "amorphous insulators on monolayer channels", "design": {"channel": "WS2", "host": "Mg", "guest": "Ba", "share": 0.2, "nitrogen": 0}, "what": "one cell of amorphous Mg₀.₈Ba₀.₂O₁", "formula": "Ba12Mg48O60", "method": "Quenched from the melt with the learned potential PET-MAD, which also gave the vibrations, and relaxed with its cell in r²SCAN (our DFT code). The gap with vibrations is from one snapshot, so its difference from the gap at rest is noisy. A gap is at Γ. It passes over one filled level for every 20 anions, and up to as many empty ones that are spread over fewer than ten atoms. The optical permittivity is from r²SCAN in VASP.", "check_against_measurements": {"summary": "This method failed its check, against 20 barriers for holes by photoemission on MoS₂ and WS₂ of one or more layers. A change of insulator was 1.31 eV off (root mean square), where 0.5 was allowed and predicting no change gives 1.28. The values were 1.0 eV off, and the worst, one each of TiO₂ and ZnO, 2.5 eV. Three changes of channel on silica were 0.95 eV off, against 0.57. Six conduction edges by internal photoemission were from 0.4 eV too low to 1.4 eV too high. These figures are from before hydrogen was tethered to the anions in the melt. The channel's gap, which the barrier for electrons subtracts, is unchecked, as are the density, the permittivity and the bonds.", "properties": {}}, "caveats": ["By our own rule, a cell is partly crystallised if its cations' strongest Bragg peak is over half a perfect crystal's. Glassy ones have 0.15 to 0.4 of it, and some lie between.", "The hybrid's gaps of these glasses can miss those of real films by about 2 eV either way. Silica's is 9.9 eV against a measured 8.9 (Afanas'ev and Stesmans, 2000)."], "quench_ps": 14.1, "partly_crystallised": false, "density_g_cm3": 3.611, "optical_permittivity_zz": 3.062, "gap_ev": {"r2scan": 3.253, "hse06": 4.184, "dielectric_dependent_pbe0": 5.597, "dielectric_dependent_pbe0_with_vibrations": 5.456}, "cations": {"Ba": {"anions_around": 5.833, "median_bond_angstrom": 2.731}, "Mg": {"anions_around": 4.104, "median_bond_angstrom": 1.987}}, "largest_force_left_ev_angstrom": 0.032, "structure_from_learned_potential": {"lattice_angstrom": [[11.991, 0.0, 0.0], [0.0, 11.991, 0.0], [0.0, 0.0, 11.991]], "sites_fractional": [["O", 0.9094, 0.1648, 0.745], ["Mg", 0.3187, 0.0943, 0.6442], ["O", 0.7544, 0.6362, 0.2945], ["O", 0.7672, 0.5075, 0.697], ["Ba", 0.7337, 0.1065, 0.1191], ["O", 0.4734, 0.8678, 0.8481], ["Mg", 0.1228, 0.0265, 0.5114], ["O", 0.0383, 0.5771, 0.779], ["Ba", 0.514, 0.1083, 0.8814], ["O", 0.1718, 0.3518, 0.7353], ["O", 0.5392, 0.5509, 0.3779], ["O", 0.0183, 0.9762, 0.914], ["Mg", 0.8849, 0.822, 0.5652], ["O", 0.3806, 0.7479, 0.5158], ["Mg", 0.9538, 0.9267, 0.3812], ["O", 0.7642, 0.896, 0.1543], ["Mg", 0.7698, 0.2662, 0.796], ["Ba", 0.5959, 0.457, 0.5553], ["Ba", 0.9779, 0.9401, 0.1169], ["Ba", 0.679, 0.9897, 0.6828], ["Mg", 0.4848, 0.3819, 0.8419], ["Mg", 0.2803, 0.6223, 0.4626], ["Mg", 0.2313, 0.8033, 0.0733], ["Mg", 0.0221, 0.3232, 0.4819], ["Mg", 0.8904, 0.5274, 0.8124], ["Mg", 0.5151, 0.6955, 0.4478], ["Mg", 0.7394, 0.2317, 0.5271], ["O", 0.2597, 0.8596, 0.2279], ["Ba", 0.4176, 0.6752, 0.7283], ["O", 0.277, 0.0812, 0.8024], ["O", 0.6342, 0.6906, 0.5602], ["Mg", 0.7706, 0.601, 0.0561], ["O", 0.5917, 0.261, 0.4618], ["O", 0.7321, 0.0419, 0.8904], ["Mg", 0.5005, 0.6094, 0.0264], ["O", 0.9958, 0.7934, 0.285], ["Mg", 0.0252, 0.2725, 0.795], ["Mg", 0.2678, 0.5966, 0.1471], ["O", 0.9925, 0.9378, 0.5531], ["O", 0.3564, 0.1091, 0.2911], ["Mg", 0.0263, 0.142, 0.3391], ["O", 0.2612, 0.9716, 0.5575], ["Mg", 0.8668, 0.3457, 0.0167], ["Mg", 0.5181, 0.223, 0.6086], ["O", 0.5044, 0.4943, 0.1436], ["O", 0.0353, 0.1634, 0.508], ["O", 0.8059, 0.8543, 0.4163], ["O", 0.1418, 0.6734, 0.0785], ["O", 0.999, 0.3645, 0.1149], ["O", 0.0265, 0.5433, 0.2971], ["O", 0.1231, 0.2239, 0.9227], ["Mg", 0.6009, 0.3731, 0.0745], ["Mg", 0.4202, 0.489, 0.2875], ["O", 0.7779, 0.612, 0.8928], ["Mg", 0.3854, 0.7576, 0.2453], ["O", 0.9029, 0.3724, 0.8586], ["O", 0.2698, 0.9192, 0.9733], ["Mg", 0.3059, 0.3674, 0.6238], ["O", 0.6405, 0.3384, 0.9026], ["Mg", 0.2557, 0.2438, 0.833], ["Mg", 0.2408, 0.814, 0.5781], ["Mg", 0.0199, 0.6599, 0.1827], ["Mg", 0.7554, 0.6706, 0.6703], ["O", 0.4556, 0.3578, 0.6854], ["Mg", 0.9245, 0.0893, 0.5987], ["Mg", 0.7477, 0.7029, 0.4386], ["Ba", 0.1169, 0.4746, 0.9555], ["O", 0.6702, 0.2296, 0.6768], ["O", 0.1425, 0.0963, 0.119], ["O", 0.3787, 0.3432, 0.325], ["O", 0.752, 0.4372, 0.0904], ["O", 0.7818, 0.0767, 0.5217], ["O", 0.8182, 0.8128, 0.7125], ["O", 0.1146, 0.2844, 0.3377], ["Mg", 0.894, 0.0777, 0.8835], ["O", 0.3177, 0.6185, 0.3005], ["Mg", 0.4288, 0.8647, 0.0032], ["Mg", 0.602, 0.6216, 0.2383], ["Mg", 0.6107, 0.8788, 0.203], ["Mg", 0.7523, 0.0098, 0.3771], ["O", 0.5514, 0.2322, 0.1642], ["O", 0.0352, 0.4753, 0.5395], ["O", 0.4802, 0.0693, 0.6466], ["Ba", 0.3224, 0.2696, 0.1182], ["Mg", 0.6747, 0.4961, 0.8514], ["O", 0.2278, 0.4466, 0.1347], ["Ba", 0.8367, 0.441, 0.2854], ["O", 0.2413, 0.7957, 0.7372], ["Ba", 0.4491, 0.9681, 0.4532], ["O", 0.5327, 0.7765, 0.3049], ["O", 0.1114, 0.9927, 0.3502], ["O", 0.8471, 0.3507, 0.4874], ["Ba", 0.7168, 0.8249, 0.9394], ["Mg", 0.8772, 0.4861, 0.5746], ["O", 0.5185, 0.9651, 0.0901], ["Mg", 0.3153, 0.9176, 0.8138], ["O", 0.876, 0.6524, 0.5315], ["O", 0.3857, 0.2843, 0.9191], ["Mg", 0.2289, 0.0212, 0.2354], ["O", 0.518, 0.5423, 0.8756], ["Mg", 0.0437, 0.2143, 0.0631], ["Mg", 0.1474, 0.8219, 0.3398], ["Mg", 0.4919, 0.0767, 0.2023], ["Mg", 0.5156, 0.2626, 0.3252], ["Mg", 0.1035, 0.4128, 0.2344], ["Mg", 0.2749, 0.241, 0.3903], ["O", 0.8918, 0.696, 0.0966], ["Mg", 0.1305, 0.5024, 0.6666], ["O", 0.6293, 0.6902, 0.0863], ["Mg", 0.1656, 0.0515, 0.942], ["Ba", 0.0382, 0.7923, 0.8028], ["O", 0.6069, 0.0208, 0.3036], ["O", 0.2781, 0.5258, 0.5939], ["O", 0.8917, 0.0594, 0.2955], ["Mg", 0.8299, 0.7672, 0.2319], ["O", 0.3786, 0.7165, 0.0783], ["O", 0.8929, 0.1807, 0.0144], ["O", 0.1486, 0.7243, 0.4714], ["O", 0.3114, 0.2236, 0.5465], ["Mg", 0.0248, 0.6163, 0.4455]]}, "structure_after_r2scan": {"lattice_angstrom": [[12.226, 0.079, 0.179], [0.079, 11.838, -0.059], [0.179, -0.059, 11.995]], "sites_fractional": [["O", 0.9088, 0.1761, 0.7486], ["Mg", 0.3152, 0.0942, 0.641], ["O", 0.7465, 0.639, 0.2959], ["O", 0.7699, 0.5096, 0.702], ["Ba", 0.7342, 0.1035, 0.1189], ["O", 0.4791, 0.871, 0.8449], ["Mg", 0.1162, 0.0236, 0.5117], ["O", 0.036, 0.5953, 0.7784], ["Ba", 0.507, 0.1082, 0.8819], ["O", 0.173, 0.3579, 0.7391], ["O", 0.5364, 0.5441, 0.3781], ["O", 0.0208, 0.9764, 0.9109], ["Mg", 0.8765, 0.8256, 0.566], ["O", 0.3807, 0.7463, 0.5117], ["Mg", 0.9512, 0.9274, 0.3819], ["O", 0.7727, 0.8863, 0.143], ["Mg", 0.7452, 0.2311, 0.8044], ["Ba", 0.6047, 0.4561, 0.5535], ["Ba", 0.9818, 0.941, 0.116], ["Ba", 0.6651, 0.9871, 0.6758], ["Mg", 0.4863, 0.3836, 0.8388], ["Mg", 0.2794, 0.623, 0.4596], ["Mg", 0.2368, 0.8053, 0.0737], ["Mg", 0.0226, 0.3232, 0.4836], ["Mg", 0.8918, 0.5398, 0.8169], ["Mg", 0.5159, 0.693, 0.4452], ["Mg", 0.7351, 0.2306, 0.5276], ["O", 0.2607, 0.8586, 0.2295], ["Ba", 0.4153, 0.6655, 0.7216], ["O", 0.2765, 0.0819, 0.8007], ["O", 0.6316, 0.6906, 0.5585], ["Mg", 0.7672, 0.5957, 0.0585], ["O", 0.5925, 0.2591, 0.4571], ["O", 0.7324, 0.0688, 0.8777], ["Mg", 0.5057, 0.6105, 0.0255], ["O", 0.9955, 0.7939, 0.2834], ["Mg", 0.0247, 0.2815, 0.8019], ["Mg", 0.2717, 0.5922, 0.1446], ["O", 0.9886, 0.9359, 0.5605], ["O", 0.3573, 0.1022, 0.2886], ["Mg", 0.0268, 0.1417, 0.3385], ["O", 0.2561, 0.975, 0.5511], ["Mg", 0.8722, 0.347, 0.0233], ["Mg", 0.5084, 0.2243, 0.6027], ["O", 0.505, 0.494, 0.1415], ["O", 0.0304, 0.1627, 0.5091], ["O", 0.8055, 0.8563, 0.4189], ["O", 0.1478, 0.6766, 0.0859], ["O", 0.9962, 0.3624, 0.1289], ["O", 0.0352, 0.5413, 0.3086], ["O", 0.1219, 0.2229, 0.9237], ["Mg", 0.6017, 0.369, 0.0736], ["Mg", 0.4212, 0.4876, 0.2869], ["O", 0.7708, 0.6158, 0.8978], ["Mg", 0.3852, 0.7558, 0.2432], ["O", 0.9258, 0.3939, 0.878], ["O", 0.2777, 0.924, 0.9751], ["Mg", 0.3071, 0.374, 0.626], ["O", 0.637, 0.3352, 0.9018], ["Mg", 0.2527, 0.2478, 0.8341], ["Mg", 0.2458, 0.8157, 0.5761], ["Mg", 0.0287, 0.6543, 0.1919], ["Mg", 0.7493, 0.6713, 0.669], ["O", 0.4564, 0.3711, 0.6806], ["Mg", 0.9192, 0.0941, 0.6023], ["Mg", 0.7477, 0.7051, 0.4394], ["Ba", 0.1047, 0.4904, 0.9613], ["O", 0.6572, 0.2241, 0.6752], ["O", 0.1417, 0.0957, 0.1221], ["O", 0.3788, 0.3403, 0.3204], ["O", 0.7482, 0.4304, 0.0946], ["O", 0.7823, 0.0751, 0.5245], ["O", 0.8064, 0.8155, 0.7129], ["O", 0.1209, 0.2809, 0.3424], ["Mg", 0.8997, 0.0831, 0.8833], ["O", 0.3179, 0.6162, 0.2974], ["Mg", 0.4326, 0.8634, 0.001], ["Mg", 0.6004, 0.6179, 0.2388], ["Mg", 0.6176, 0.8647, 0.1946], ["Mg", 0.7516, 0.0113, 0.3777], ["O", 0.5514, 0.2271, 0.1607], ["O", 0.032, 0.4733, 0.5493], ["O", 0.4737, 0.0663, 0.6407], ["Ba", 0.3244, 0.2672, 0.1163], ["Mg", 0.6779, 0.4931, 0.8504], ["O", 0.2241, 0.4427, 0.1305], ["Ba", 0.8446, 0.4469, 0.2835], ["O", 0.2493, 0.7989, 0.7356], ["Ba", 0.4473, 0.9656, 0.4463], ["O", 0.5285, 0.7746, 0.3022], ["O", 0.1071, 0.9909, 0.351], ["O", 0.8435, 0.3515, 0.4874], ["Ba", 0.7106, 0.8274, 0.9316], ["Mg", 0.8758, 0.4847, 0.578], ["O", 0.5278, 0.9584, 0.0851], ["Mg", 0.3225, 0.9182, 0.8137], ["O", 0.8725, 0.653, 0.5317], ["O", 0.3845, 0.2845, 0.9123], ["Mg", 0.2279, 0.0211, 0.2373], ["O", 0.5223, 0.5446, 0.8734], ["Mg", 0.0449, 0.2154, 0.0667], ["Mg", 0.1447, 0.8206, 0.3388], ["Mg", 0.4961, 0.0698, 0.2015], ["Mg", 0.5179, 0.2659, 0.3219], ["Mg", 0.107, 0.4089, 0.2388], ["Mg", 0.279, 0.2392, 0.3919], ["O", 0.8988, 0.6577, 0.1108], ["Mg", 0.1273, 0.5071, 0.6707], ["O", 0.6291, 0.6938, 0.0897], ["Mg", 0.1666, 0.0527, 0.94], ["Ba", 0.0411, 0.8098, 0.7748], ["O", 0.6119, 0.0141, 0.2993], ["O", 0.2721, 0.5317, 0.5941], ["O", 0.8915, 0.0612, 0.2955], ["Mg", 0.8352, 0.7587, 0.2281], ["O", 0.381, 0.7158, 0.0751], ["O", 0.8972, 0.179, 0.0195], ["O", 0.1484, 0.7268, 0.4736], ["O", 0.3204, 0.2283, 0.5473], ["Mg", 0.0273, 0.6148, 0.4555]]}, "run_times": ["r²SCAN and HSE06 on the channel in our DFT code, 2 runs (3 to 12 atoms): 22 to 28 s each on 16 vCPUs (AMD EPYC, Intel Xeon).", "melt, quench and vibrations of the glass with PET-MAD, 6 runs (120 atoms): 1,067 to 2,972 s each on 4 vCPUs (AMD EPYC, Intel Xeon).", "r²SCAN relaxation of the glass in our DFT code, 6 runs (120 atoms): 136 to 436 s each on 16 vCPUs (AMD EPYC, Intel Xeon).", "levels of the glass in our DFT code, once with HSE06 and twice with dielectric-dependent PBE0, 6 runs (120 atoms): 425 to 1,077 s each on 16 vCPUs (AMD EPYC, Intel Xeon).", "melt and quench of the film with PET-MAD, 16 runs (142 atoms): 2,231 to 6,253 s each on 4 vCPUs (AMD EPYC).", "relaxation of the sheet on the film with PET-MAD and D3, 16 runs (178 atoms): 315 to 728 s each on 4 vCPUs (AMD EPYC).", "r²SCAN+rVV10 relaxation of the stack in our DFT code, 16 runs (178 atoms): 97 to 326 s each on 16 vCPUs (AMD EPYC, Intel Xeon)."]}